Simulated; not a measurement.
{"formula": "Sr2CaO3", "space_group": "P-3m1", "property": "electronic permittivity and Born charges", "method": {"name": "HSE06 perturbation theory, with the ions held, on the structure from r²SCAN", "program": "dft", "known_error": "In our tests of HSE06 on 19 crystals without moments, the electronic permittivity was typically 2% from the measured one, and at worst 35% too low."}, "notes": ["The indices and the reflectance, at normal incidence, hold well below the gap and above the vibrations, and the polarisability is by Clausius and Mossotti's relation. A single permittivity is a mean over directions, and the single index and the reflectance follow from the mean electronic permittivity. The principal indices are listed lowest first, and the birefringence is their spread.", "Tensors have x along a and y in the plane of a and b, and a Born tensor is that of the atom at its site's listed position, with a row for each direction of the field. An element's sites are numbered in the structure's order.", "The structure's stability wasn't tested in HSE06.", "The remaining notes are on the crystal's structure and ground state.", "The gap in r²SCAN is typically 20 to 30% too narrow, by our tests."], "values": {"electronic_permittivity": 3.37, "refractive_index": 1.84, "principal_refractive_indices": [1.836, 1.836, 1.836], "birefringence": 0.001, "reflectance_below_the_gap": 0.087, "electronic_polarisability_Å3_per_formula_unit": 10.1, "electronic_permittivity_tensor": [[3.37, 0, 0], [0, 3.37, 0], [0, 0, 3.37]], "born_charges_e": [{"site": "Sr", "mean": 2.4, "tensor": [[2.39, 0, 0], [0, 2.39, 0], [0, 0, 2.43]]}, {"site": "Ca", "mean": 2.32, "tensor": [[2.33, 0, 0], [0, 2.33, 0], [0, 0, 2.29]]}, {"site": "O1", "mean": -2.4, "tensor": [[-2.39, 0, 0], [0, -2.39, 0], [0, 0, -2.43]]}, {"site": "O2", "mean": -2.36}]}, "structure": {"cell": {"a": 3.561, "c": 8.746}, "sites": [["Sr", "2d", "1/3", "2/3", 0.327], ["Ca", "1a", 0, 0, 0], ["O", "1b", 0, 0, 0.5], ["O", "2d", "1/3", "2/3", 0.8459]], "relaxed_in": "r²SCAN", "starting_structure": "a calculated one from the Open Quantum Materials Database"}, "ground_state": {"method": "r²SCAN", "program": "dft", "energy_above_hull_meV_per_atom": 25, "magnetic_order": "none"}, "run_times": {"this_property": ["HSE06 single point (6 atoms, 36 k-points): 6 s on 16 vCPUs (AMD EPYC).", "HSE06 DFPT permittivity and Born charges with their ground state (6 atoms, 36 k-points): 81 s on 16 vCPUs (AMD EPYC).", "HSE06 DFPT permittivity and Born charges with their ground state (6 atoms, 144 k-points, 192-point k-mesh for the field's response in a reduced basis, 896-point k-mesh for the sum of the electric susceptibility, 4×4×4 k-mesh for the exact exchange in that response): 9.7 min on 32 vCPUs (AMD EPYC).", "Together these used 5.6 vCPU-hours."]}}